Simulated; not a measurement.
{"formula": "AgZrCl5", "space_group": "C2/c", "property": "band gap", "method": {"name": "HSE06, without phonons or spin–orbit coupling, but for the values that name the coupling", "program": "dft", "known_error": "In our tests on nine compounds of Cu with an early transition metal, HSE06 was usually too wide, by 0.3 eV on average, and in two such oxides of Ag it was within 0.25."}, "notes": ["Coordinates of k are in the reciprocal axes of the conventional cell."], "caution": "The crystal's structure or ground state is in some doubt; see the notes after the results.", "values": {"band_gap_eV": 3.71, "gap_type": "indirect, but nearly direct", "valence_top_at": "zone-boundary point k = (0.5, 0.5, −0.5)", "conduction_bottom_at": "zone-boundary point k = (0.5, 0.5, 0)", "least_direct_gap_eV": 3.73, "least_direct_gap_at": "zone-boundary point k = (0.5, 0.5, 0)", "band_gap_with_spin_orbit_eV": 3.69}, "structure": {"cell": {"a": 11.835, "b": 6.612, "c": 9.808, "beta": 112.79}, "sites": [["Ag", "4e", 0, 0.4727, 0.25], ["Zr", "4a", 0, 0, 0], ["Cl", "4e", 0, 0.8711, 0.25], ["Cl", "8f", 0.1104, 0.3137, 0.495], ["Cl", "8f", 0.1915, 0.1659, 0.1324]], "relaxed_in": "r²SCAN+rVV10", "starting_structure": "a calculated one from the Alexandria database"}, "ground_state": {"method": "r²SCAN+rVV10", "program": "dft", "energy_above_hull_meV_per_atom": 72, "band_gap_eV": 2.73, "magnetic_order": "none"}, "notes_on_the_results": {"notes": ["The gap with spin–orbit coupling is HSE06's, less the 0.02 eV that the coupling takes from the gap in r²SCAN on this structure.", "The remaining notes are on the crystal's structure and ground state.", "The crystal's relaxation moved far from the starting structure."]}, "run_times": {"this_property": ["HSE06 single point with band energies (14 atoms, 30 k-points, bands at 4 k-points): 27 s on 16 vCPUs (Intel Xeon).", "r²SCAN single point (14 atoms, 30 k-points): 15 s on 4 vCPUs (Intel Xeon).", "r²SCAN single point (14 atoms, 120 k-points): 26 s on 16 vCPUs (Intel Xeon).", "r²SCAN single point with band energies (14 atoms, 30 k-points, bands at 79 k-points): 20 s on 16 vCPUs (Intel Xeon).", "r²SCAN single point with band energies (14 atoms, 30 k-points, bands at 36 k-points): 27 s on 4 vCPUs (Intel Xeon).", "r²SCAN+SOC single point with band energies (14 atoms, 30 k-points, with a search for the band edges over many further k-points): 30 s on 16 vCPUs (Intel Xeon).", "Together these used 30 vCPU-minutes.", "Of these, the runs added for a study of the band edges with spin–orbit coupling (methods run: r²SCAN, r²SCAN+SOC) used 23 vCPU-minutes.", "A calculation may also rest on runs that weren't added for it."]}}